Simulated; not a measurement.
{"material": "amorphous Hf₃₇Al₃₆Zr₂₇ oxide", "family": "amorphous high-κ oxides", "design": {"base": "Zr", "second": "Hf", "second_percent": 37, "third": "Al", "third_percent": 36, "fourth": null, "fourth_percent": 0, "nitrogen": 0}, "nominal_atomic_percent": {"Al": 12.77, "Hf": 13.12, "O": 64.54, "Zr": 9.57}, "method": "One cell of this glass, which learned potentials quenched from the melt and DFT then relaxed. One cell's values scatter about the glass's. Springs kept the hot anions from pairing. So fast a quench leaves more disorder than a real glass has, and the composition may really crystallise or unmix. VASP then calculated the cells in r²SCAN+rVV10 at one k-point, without spin. A cell counts as relaxed if no force is over 0.15 eV/Å. A learned potential proposes how the ions follow a strain or a field, and directions in which it slides are pinned. That can leave one cell's modulus a fifth too high. The moduli are Voigt's averages, an upper bound. Neighbours are counted within 1.32 times the cation's usual distance to its three nearest anions, and their means are over the cations. The mean bond length averages each kind of bond's median. The formation energy is from the elements' crystals and molecules, whose runs had their own cutoff and k-meshes, with no correction. The electrons' responses are plain r²SCAN's. The spectrum is of independent electrons on a finer mesh, with the empty bands raised by HSE06's shift. Tauc's line is fitted where α is 30,000 to 200,000 per cm, and no gap is given where it ends well below the cells' lowest transitions. The index is at 633 nm, from ε∞ in a finite field, with that spectrum's dispersion.", "check_against_measurements": {"summary": "Against measurements on dense films and bulk glasses of oxides and oxynitrides, this method's mean error, and its root-mean-square error in a change, were: density 1% low and 5% (45 cases); Young's modulus 18% low and 21% (29 cases); index 1% high and 3% (34 cases); dielectric constant κ 3% low and 37% (76 cases); Tauc gap 13% low and 23% (31 cases, and 1 with no value). Over amorphous materials of all sorts, they were 1% high and 2% for 50 bond lengths, and 1% high and 13% for 53 coordination numbers. No formation energy or thermal conductivity was compared.", "properties": {"density": {"bar": "met", "least_change_taken_as_resolved": "12%"}, "Young's modulus": {"bar": "missed, with an error in a change of 21% (23% among films), against a bar of 11% and 64% for predicting no change", "least_change_taken_as_resolved": "26%"}, "refractive index": {"bar": "missed, with an error in a change of 4.1% among films, against a bar of 3.5% and 19% for predicting no change", "least_change_taken_as_resolved": "7%"}, "dielectric constant κ": {"bar": "missed, with an error in a change of 37% (45% among films), against a bar of 15% and 90% for predicting no change", "least_change_taken_as_resolved": "57%"}, "Tauc gap": {"bar": "missed, with an error in a change of 23%, against a bar of 9% and 39% for predicting no change", "least_change_taken_as_resolved": "26%"}, "mean bond length": {"bar": "missed, with an error in a change of 2.7% among films, against a bar of 2% and 22% for predicting no change", "least_change_taken_as_resolved": "4%"}, "mean coordination number": {"bar": "missed, with an error in a change of 13% (15% among films), against a bar of 10% and 69% for predicting no change", "least_change_taken_as_resolved": "17%"}}}, "atoms_in_the_cell": {"Al": 12, "Hf": 13, "O": 64, "Zr": 10}, "density_g_per_cm3": 6.527, "youngs_modulus_gpa": 154.034, "mean_coordination": 5.886, "mean_bond_length_angstrom": 2.032, "formation_energy_ev_per_atom": -3.566, "static_dielectric_constant": 17.249, "refractive_index": 2.005, "tauc_gap_ev": 5.466, "bulk_modulus_gpa": 132.389, "shear_modulus_gpa": 58.968, "electronic_dielectric_constant": 3.915, "hse06_gap_between_levels_at_gamma_ev": 5.479, "failures": [], "structure_from_the_learned_potential": {"cubic_cell_side_angstrom": 10.527, "positions_angstrom": {"Al": [[5.798, 1.877, 1.24], [2.67, 8.907, 10.054], [3.273, 5.003, 4.517], [8.573, 8.716, 0.93], [3.88, 7.395, 1.384], [8.412, 5.698, 9.885], [8.158, 3.414, 4.985], [8.565, 3.268, 1.679], [9.951, 9.045, 3.853], [2.57, 8.187, 4.002], [7.676, 8.19, 8.561], [2.487, 7.09, 6.76]], "Hf": [[9.594, 6.105, 6.311], [0.006, 2.566, 6.786], [0.697, 2.936, 3.354], [9.078, 6.385, 2.78], [4.427, 4.208, 7.285], [8.015, 0.842, 3.449], [3.57, 0.461, 2.231], [5.616, 10.036, 9.897], [5.01, 1.654, 4.952], [1.721, 5.542, 1.695], [10.004, 10.34, 8.851], [7.045, 9.63, 6.128], [6.448, 6.481, 5.456]], "O": [[9.428, 8.215, 8.936], [2.865, 7.338, 8.474], [4.364, 8.254, 10.387], [2.315, 4.073, 3.366], [8.596, 2.359, 6.331], [0.816, 0.541, 7.33], [4.029, 1.749, 0.537], [2.264, 9.964, 0.99], [7.926, 5.094, 5.423], [5.02, 5.506, 4.159], [0.94, 1.84, 5.087], [8.201, 10.189, 7.836], [5.406, 10.332, 1.394], [2.44, 6.517, 3.551], [9.768, 7.227, 4.576], [5.953, 8.791, 8.072], [9.373, 1.987, 8.68], [0.472, 5.539, 10.435], [3.841, 5.51, 1.436], [6.298, 10.514, 4.248], [8.689, 9.833, 4.955], [8.566, 6.814, 0.775], [6.805, 2.471, 4.452], [7.195, 6.941, 3.517], [3.514, 0.322, 4.275], [6.381, 1.352, 9.772], [1.181, 9.293, 4.079], [7.003, 6.53, 9.163], [1.114, 9.091, 9.246], [9.136, 2.772, 3.632], [0.737, 7.011, 7.026], [4.4, 5.159, 9.224], [10.226, 2.523, 1.378], [6.264, 3.507, 7.516], [3.75, 2.873, 8.676], [7.851, 7.55, 6.7], [1.177, 3.274, 8.235], [3.822, 8.672, 2.773], [7.52, 1.823, 1.728], [10.386, 4.32, 5.77], [5.641, 7.195, 1.676], [1.829, 1.516, 2.506], [7.265, 8.954, 10.215], [3.626, 10.234, 9.171], [10.513, 4.964, 2.629], [5.729, 3.72, 1.021], [2.905, 5.484, 6.191], [4.13, 3.416, 5.432], [5.772, 8.33, 5.127], [1.959, 3.775, 0.609], [3.342, 1.042, 6.686], [7.699, 9.513, 2.329], [5.214, 6.133, 6.969], [9.87, 8.215, 2.238], [7.814, 4.688, 2.465], [6.138, 0.85, 6.661], [9.477, 5.652, 8.394], [2.846, 8.471, 5.746], [4.886, 1.915, 2.879], [8.664, 4.046, 10.52], [0.952, 1.267, 9.936], [2.173, 7.357, 0.702], [9.506, 10.138, 0.265], [9.907, 0.253, 2.991]], "Zr": [[0.521, 0.451, 1.307], [6.038, 8.738, 3.066], [1.998, 0.071, 5.588], [0.129, 3.405, 9.99], [5.891, 5.33, 2.344], [7.314, 1.901, 7.998], [2.583, 1.281, 8.567], [0.586, 7.063, 9.085], [3.898, 3.736, 0.085], [5.023, 6.997, 8.822]]}}, "structure_relaxed_by_dft": {"cubic_cell_side_angstrom": 10.523, "positions_angstrom": {"Al": [[5.807, 1.864, 1.21], [2.675, 8.897, 10.041], [3.276, 4.989, 4.518], [8.573, 8.713, 0.935], [3.883, 7.385, 1.384], [8.409, 5.696, 9.896], [8.162, 3.419, 4.983], [8.569, 3.269, 1.682], [9.95, 9.047, 3.857], [2.577, 8.185, 3.998], [7.67, 8.178, 8.561], [2.476, 7.089, 6.755]], "Hf": [[9.575, 6.111, 6.322], [0.005, 2.561, 6.782], [0.698, 2.93, 3.34], [9.07, 6.388, 2.794], [4.409, 4.202, 7.285], [8.015, 0.852, 3.45], [3.568, 0.464, 2.23], [5.612, 10.024, 9.9], [5.017, 1.652, 4.942], [1.714, 5.544, 1.69], [10.0, 10.336, 8.845], [7.035, 9.631, 6.133], [6.439, 6.484, 5.45]], "O": [[9.422, 8.223, 8.914], [2.862, 7.346, 8.468], [4.368, 8.248, 10.387], [2.316, 4.068, 3.359], [8.588, 2.353, 6.324], [0.809, 0.537, 7.327], [4.017, 1.739, 0.529], [2.276, 9.951, 0.98], [7.924, 5.102, 5.401], [5.017, 5.506, 4.156], [0.946, 1.853, 5.084], [8.193, 10.202, 7.829], [5.417, 10.324, 1.391], [2.441, 6.516, 3.54], [9.762, 7.236, 4.58], [5.958, 8.788, 8.066], [9.376, 1.993, 8.676], [0.458, 5.536, 10.434], [3.841, 5.505, 1.442], [6.302, 10.514, 4.251], [8.69, 9.822, 4.962], [8.563, 6.816, 0.787], [6.809, 2.475, 4.452], [7.19, 6.941, 3.515], [3.52, 0.32, 4.28], [6.377, 1.355, 9.78], [1.191, 9.296, 4.065], [6.996, 6.522, 9.176], [1.113, 9.091, 9.244], [9.135, 2.777, 3.628], [0.732, 7.004, 7.024], [4.371, 5.167, 9.22], [10.222, 2.514, 1.38], [6.256, 3.516, 7.513], [3.754, 2.871, 8.678], [7.841, 7.539, 6.702], [1.185, 3.265, 8.235], [3.822, 8.671, 2.767], [7.521, 1.824, 1.729], [10.357, 4.318, 5.786], [5.645, 7.196, 1.673], [1.835, 1.504, 2.501], [7.267, 8.948, 10.211], [3.636, 10.216, 9.153], [10.507, 4.965, 2.626], [5.726, 3.714, 1.015], [2.901, 5.483, 6.191], [4.121, 3.415, 5.425], [5.763, 8.329, 5.121], [1.954, 3.771, 0.613], [3.331, 1.057, 6.691], [7.706, 9.507, 2.334], [5.214, 6.12, 6.965], [9.875, 8.217, 2.24], [7.815, 4.687, 2.466], [6.125, 0.86, 6.657], [9.459, 5.66, 8.393], [2.843, 8.463, 5.742], [4.902, 1.902, 2.869], [8.663, 4.042, 10.523], [0.945, 1.256, 9.938], [2.179, 7.351, 0.692], [9.504, 10.127, 0.263], [9.91, 0.267, 3.005]], "Zr": [[0.527, 0.428, 1.309], [6.033, 8.744, 3.063], [1.993, 0.085, 5.58], [0.129, 3.392, 9.987], [5.893, 5.327, 2.34], [7.313, 1.908, 7.99], [2.59, 1.276, 8.576], [0.589, 7.064, 9.084], [3.894, 3.735, 0.087], [5.014, 6.993, 8.806]]}}, "run_times": ["melt and quench on the learned potential PET-MAD-S 1.6 (with VASP's single points, to correct its pressure), 6 runs (96 to 104 atoms): 3,012 to 7,185 s each on 4 vCPUs (AMD EPYC, Intel Xeon).", "r²SCAN+rVV10 relaxation in VASP, 6 runs (96 to 104 atoms): 297 to 1,511 s each on 16 vCPUs (AMD EPYC, Intel Xeon).", "r²SCAN response to a field in VASP, 4 runs (96 to 101 atoms): 1,464 to 1,770 s each on 16 vCPUs (AMD EPYC).", "r²SCAN+rVV10 force constants in VASP, 4 runs (96 to 101 atoms): 452 to 807 s each on 16 vCPUs (AMD EPYC, Intel Xeon).", "r²SCAN+rVV10 elastic constants in VASP, 6 runs (96 to 104 atoms): 718 to 1,250 s each on 16 vCPUs (AMD EPYC).", "HSE06 levels in VASP, 4 runs (96 to 101 atoms): 173 to 317 s each on 16 vCPUs (AMD EPYC).", "r²SCAN optical spectrum in VASP, 4 runs (96 to 101 atoms): 500 to 770 s each on 16 vCPUs (AMD EPYC, Intel Xeon)."]}